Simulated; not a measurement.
{"formula": "V5Cr4Rh", "space_group": "P4/mmm", "property": "relaxed structure and formation energy", "method": {"name": "r²SCAN", "program": "dft", "known_error": "On magnetic metals in our tests, it missed measured formation enthalpies by 0.08 eV per atom and volumes by 2% on average. Its competing phases and elements may have used any of our builds. Put on one zero, their energies agreed within 0.13 meV per atom in nine of ten, but about one magnetic run in fifty ended in another state."}, "notes": ["A learned potential took the relaxation's first steps, and DFT finished it. No distortion of lower symmetry was looked for, except any that an order of spins or orbitals brings, so the crystal may be unstable against one.", "The hull is built from a list of measured and predicted phases of these elements, in the same method. Most of those were relaxed by a learned potential and then loosely by DFT, which in a few left the potential's cell as it was.", "In our tests the cohesive energies of 22 transition metals missed by 0.4 eV per atom on average, and a compound carries its elements' errors in proportion.", "The states at the Fermi level are averaged over about 0.1 eV.", "A label such as V1 counts that element's sites, in the structure's order.", "The formation energy is relative to bcc V, antiferromagnetic bcc Cr and fcc Rh.", "Our list of phases has no other structure of this formula, so none was compared.", "r²SCAN puts the magnetic metals Cr, Fe and Co too low in energy beside many of their compounds, so one that has been made can seem unstable, most of all where that element is among its competing phases. In our tests, the formation energies of CoSb, Co₂P, Zr₂Co, HfCo₂, FeGe, FeSi and Cr₃Si lay about 0.1 to 0.2 eV per atom above measured ones, but those of Pt's alloys with Cr or Fe (CrPt₃, FePt, FePt₃ and Fe₃Pt) lay about as far below.", "r²SCAN can give a metal moments that are too large, or that the real one lacks, and can choose the wrong order."], "values": {"formation_energy_eV_per_atom": -0.095, "energy_above_hull_meV_per_atom": 63, "cohesive_energy_eV_per_atom": 4.37, "band_gap_eV": 0.0, "states_at_fermi_level_per_eV_per_atom": 0.74, "unenhanced_sommerfeld_coefficient_mJ_per_K2_per_mol_of_atoms": 1.74, "density_g_per_cm3": 7.31, "volume_Å3_per_atom": 12.84, "magnetic_order": "ferrimagnetic", "kind_of_order_is_decided_in_this_method": true, "net_moment_μB_per_formula_unit": 1.19, "dimensions_of_bonding": 3, "is_polar": false, "nearest_neighbours_Å": {"V–Cr": 2.5, "V–Rh": 2.63}, "neighbours": {"V1": "8 Cr at 2.55 Å and 6 V at 2.94 Å", "V2": "8 Cr (4 at 2.55 and 4 at 2.56 Å) and 6 V (1 at 2.87 and 5 at 2.94 Å)", "V3": "4 Cr at 2.50 Å, 4 Rh at 2.63 Å and 6 V (1 at 2.87, 4 at 2.94 and 1 at 3.20 Å)", "Cr1": "8 V at 2.55 Å and 6 Cr (5 at 2.94 and 1 at 2.95 Å)", "Cr2": "8 V (4 at 2.50 and 4 at 2.56 Å), 5 Cr (4 at 2.94 and 1 at 2.95 Å) and 1 Rh at 2.98 Å", "Rh": "8 V at 2.63 Å, 4 Rh at 2.94 Å and 2 Cr at 2.98 Å"}, "lowest_mixture_of_other_formulas": [{"formula": "V7Rh", "space_group": "I4/mmm", "share_of_atoms": 0.4, "formation_energy_eV_per_atom": -0.214, "structure_is_from": "Alexandria"}, {"formula": "Cr", "share_of_atoms": 0.4}, {"formula": "V3Rh", "space_group": "Pm-3n", "share_of_atoms": 0.2, "formation_energy_eV_per_atom": -0.365, "structure_is_from": "the Materials Project"}], "energy_above_that_mixture_meV_per_atom": 63}, "structure": {"cell": {"a": 2.945, "c": 14.808}, "sites": [["V", "1a", 0, 0, 0], ["V", "2g", 0, 0, 0.1984], ["V", "2g", 0, 0, 0.3919], ["Cr", "2h", 0.5, 0.5, 0.0993], ["Cr", "2h", 0.5, 0.5, 0.2985], ["Rh", "1d", 0.5, 0.5, 0.5]], "relaxed_in": "r²SCAN", "before_relaxation": {"source": "a calculated one from the Alexandria database", "space_group": "P4/mmm", "cell": {"a": 2.928, "c": 14.76}, "sites": [["V", "1a", 0, 0, 0], ["V", "2g", 0, 0, 0.1968], ["V", "2g", 0, 0, 0.3882], ["Cr", "2h", 0.5, 0.5, 0.0981], ["Cr", "2h", 0.5, 0.5, 0.2968], ["Rh", "1d", 0.5, 0.5, 0.5]]}}, "run_times": {"relaxation_and_ground_state": ["The learned potential PET-OMat, first guess at the structure, which DFT may not use (10 atoms): 12 s on 4 vCPUs (AMD EPYC).", "r²SCAN single point, 2 runs (10 atoms, spin-polarised): 27 s (64 k-points) and 65 s (256 k-points, light settings) on 4 vCPUs (AMD EPYC).", "r²SCAN single point, 3 runs (20 atoms, spin-polarised, light settings): from 45 s (128 k-points) to 82 s (144 k-points) on 16 vCPUs (AMD EPYC), summing to 3.4 min.", "r²SCAN relaxation, 4 runs: from 9 s (10 atoms, 324 k-points, 5 steps) to 45 s (20 atoms, 338 k-points, spin-polarised, 4 steps) on 16 vCPUs (AMD EPYC), summing to 1.7 min.", "r²SCAN single point, 65 runs (10 atoms): from 10 s (288 k-points, light settings) to 73 s (288 k-points, spin-polarised, light settings) on 4 vCPUs (AMD EPYC), summing to 37 min.", "r²SCAN single point, 13 runs (20 atoms, spin-polarised): from 12 s (144 k-points, light settings) to 32 s (338 k-points) on 16 vCPUs (AMD EPYC), summing to 3.6 min.", "r²SCAN single point with band energies (10 atoms, 676 k-points, bands at 175 k-points, spin-polarised): 20 s on 16 vCPUs (AMD EPYC).", "Together these used 5.0 vCPU-hours."]}}